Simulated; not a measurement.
{"film": "amorphous GeS₂", "guest": "Cd", "method": "Plane-wave PAW DFT in our DFT code, at Γ, in fixed periodic cells with one added atom of the guest. Many starts were proposed by a learned potential, and r²SCAN found every structure here, with a cutoff of 330 eV, coarse grids and a held total spin. Energies are single points at those structures, with a free spin and the program's search for lower electronic states, in r²SCAN, r²SCAN+rVV10 and PBEsol at 570 eV, and in HSE06 and DD-PBE0 at 510 eV. (The cutoffs are smooth, and the program's warnings quote their upper ends, 10% higher.) Another method may prefer another site, spin or path than r²SCAN's. DD-PBE0 is PBE0 with 1/ε∞ of exact exchange, here 0.23. A full shell with a wide gap was tested for a magnetic state only in r²SCAN. There is no spin–orbit coupling, and no thermal or zero-point term. A cell's highest filled and lowest empty Kohn–Sham levels are given where they lie at the guest, shifted for its images, which can put them outside the gap.", "cells": "The film is modelled by 6 periodic cells, with no surface, which were chosen from 10 for a low energy and a wide gap. First a learned NEP potential quenched them from the melt at a median rate of about 0.5 K/ps under 0.3 GPa, and the learned PET-MAD-S 1.6 annealed those. r²SCAN, in an earlier build of our DFT code, then aged each by keeping whichever of over 100 local disturbances lowered it, and r²SCAN+rVV10 relaxed it to zero stress. This record uses 2 of them. ", "check_against_measurements": "We found no measured energy of solution or charge level to check these against. In As₂Se₃, cells with Cu, Ag or Au are stablest at −1 at mid-gap, while tracers of all three drift as about +1 in the real glass. In HSE06, +1 lies under 0.1 eV higher (4% of the gap or less). The guest's Bader charge is nearly the same at both, so the glass holds the two further electrons. Ten ions' bonds in silica, two silicate glasses and As₂Se₃ were a mean of 3.7% from those in X-ray absorption, and mostly too long, which missed our mark of 3%. The measured ions have compensating charges nearby, which these lack, and six are in a glass of another composition.", "known_errors": "Cells scatter by a median 0.14 eV, and in 10 trials another seed's first search moved the stablest energy by a mean of 0.15 eV (each about 6% of a typical one), and at worst by 0.65 eV. In cells four times as large, 9 energies at charge +1 moved by a mean of 0.02 eV (about 1%), 16 at +2 by 0.10 eV (2%), and 10 at higher charges by 0.25 eV (5%), and at worst by 0.53 eV. About a tenth of charged sites have a potential that is centred away from the guest, and can be further off. VASP's r²SCAN, at the same structures, differed from 21 energies of solution by a mean of 0.04 eV (1.5%). A search twice as hard found a site over 0.1 eV lower for 16 of 81 charges, and ended that much higher for 3. Real films have rarer and deeper sites, and other defects, than a few small cells do, and their density may differ.", "film_alone": {"atoms_in_a_cell": {"Ge": 34, "S": 68}, "density_g_per_cm3": 2.77, "r²SCAN_permittivity_at_Γ_as_a_median_of_three_cells": {"static": 6.29, "optical": 4.33}, "flaws_summed_over_these_cells": {"Ge with 2 bonds": 3, "Ge with 3 bonds": 2}}, "definitions": "An energy of solution is that of moving one atom from its own crystal (hcp Cd, relaxed in each semilocal method on a dense mesh), or from the vacuum, to the lowest site found in a cell. Any electrons go to or from the middle of that method's gap. A real contact sets another Fermi level, and each eV higher adds the charge × 1 eV, so a negative energy needn't mean that the metal dissolves. A charge is the whole cell's, and needn't be the guest's oxidation state. Its images are corrected by Kumagai and Oba's scheme. Charges from 0 to +2 were tried. A learned potential relaxed over 100 starts in a cell, in its voids and its bonds, and at each charge r²SCAN relaxed the lowest few and some others. The guest replaces no atom, so a slow reaction with the film could end lower. A charge has values only if r²SCAN leaves no loose electron, hole or spin in the film in at least half of the cells, though the film's own bonds may take up or give a pair of electrons. A level under 0 or over the gap lies in a band. Two of the film's atoms count as bonded up to 0.33 Å over their covalent radii's sum, unless both are Si, Ge, B or P and they share two or more N, O or C neighbours. A bond is listed as broken or made only if their distance also changes by over 0.5 Å, and a metal's contacts with metals, Si or Ge aren't listed.", "stablest_charge_at_mid-gap": {"r²SCAN": "0", "r²SCAN+rVV10": "0", "PBEsol": "0", "HSE06": "0", "DD-PBE0": "0"}, "its_mean_energy_of_solution_eV": {"from_its_crystal": {"r²SCAN": -1.25, "r²SCAN+rVV10": -1.31, "PBEsol": -1.14}, "from_the_free_atom": {"r²SCAN": -2.32, "r²SCAN+rVV10": -2.64, "PBEsol": -2.33, "HSE06": -1.99, "DD-PBE0": -1.98}}, "methods_agree_on": {"the_stablest_charge": true, "the_sign_from_its_crystal": true, "the_sign_from_the_free_atom": true}, "by_charge": {"0": {"mean_from_its_crystal_eV": {"r²SCAN": -1.25, "r²SCAN+rVV10": -1.31, "PBEsol": -1.14}, "mean_from_the_free_atom_eV": {"r²SCAN": -2.32, "r²SCAN+rVV10": -2.64, "PBEsol": -2.33, "HSE06": -1.99, "DD-PBE0": -1.98}, "r²SCAN_lowest_sites": {"cell 1": {"from_its_crystal_eV": -0.83, "film's_bonds_changed": {"broken": {"Ge–S": 1}}, "neighbours_Å": "S 2.56, S 2.62, S 2.62, S 2.72, S 3.04", "guest's_Bader_charge_e": 1.0, "cell's_moment_μB": 0, "highest_filled_level": {"share_on_the_guest": 0.01}, "atoms_within_3.6_Å_of_the_guest_xyz": "S 1.00 -2.06 1.14; S 1.50 -0.63 -2.05; S -1.99 1.07 1.34; S 1.48 2.27 0.23; S -2.29 -1.99 -0.19; Ge -2.76 -1.03 1.73; Ge 2.55 -2.34 -0.59"}, "cell 2": {"from_its_crystal_eV": -1.67, "film's_bonds_changed": {"broken": {"S–S": 1}, "made": {"Ge–S": 1}}, "neighbours_Å": "S 2.48, S 2.53, S 2.63, S 2.74", "guest's_Bader_charge_e": 0.96, "cell's_moment_μB": 0, "atoms_within_3.6_Å_of_the_guest_xyz": "S -1.11 0.28 -2.20; S 1.29 1.45 1.63; S -1.26 -1.37 1.86; S 2.38 -1.35 -0.18; Ge 2.97 0.81 0.43; S 2.54 1.82 -1.53"}}}, "+1": {"mean_from_its_crystal_eV": {"r²SCAN": -0.27, "r²SCAN+rVV10": -0.32, "PBEsol": -0.17}, "mean_from_the_free_atom_eV": {"r²SCAN": -1.34, "r²SCAN+rVV10": -1.65, "PBEsol": -1.37, "HSE06": -0.98, "DD-PBE0": -0.96}, "r²SCAN_lowest_sites": {"cell 1": {"from_its_crystal_eV": 0.08, "charge_correction_in_that_eV": 0.23, "film's_bonds_changed": {"broken": {"Ge–S": 1}}, "neighbours_Å": "S 2.58, S 2.58, S 2.60, S 2.62", "guest's_Bader_charge_e": 1.0, "cell's_moment_μB": 1.0, "guest's_Hirshfeld_moment_μB": 0.01, "atoms_within_3.6_Å_of_the_guest_xyz": "S 1.27 2.25 0.01; S -2.22 0.75 1.08; S 0.67 -2.32 0.96; S 1.24 -0.82 -2.16; S 0.85 0.53 3.30; Ge 2.35 -2.53 -0.77; Ge -1.35 0.69 3.24"}, "cell 2": {"from_its_crystal_eV": -0.62, "charge_correction_in_that_eV": 0.24, "film's_bonds_changed": {"broken": {"S–S": 1}, "made": {"Ge–S": 1}}, "neighbours_Å": "S 2.53, S 2.53, S 2.61, S 2.72", "guest's_Bader_charge_e": 0.97, "cell's_moment_μB": 1.0, "guest's_Hirshfeld_moment_μB": 0.02, "atoms_within_3.6_Å_of_the_guest_xyz": "S 1.28 1.49 1.59; S -1.09 0.35 -2.26; S -1.29 -1.33 1.83; S 2.36 -1.33 -0.20; Ge 2.97 0.85 0.40; S 2.55 1.83 -1.58; S -3.22 1.53 0.44"}}}, "+2": {"mean_from_its_crystal_eV": {"r²SCAN": 0.34, "r²SCAN+rVV10": 0.28, "PBEsol": 0.22}, "mean_from_the_free_atom_eV": {"r²SCAN": -0.73, "r²SCAN+rVV10": -1.05, "PBEsol": -0.98, "HSE06": -0.49, "DD-PBE0": -0.46}, "r²SCAN_lowest_sites": {"cell 1": {"from_its_crystal_eV": 0.7, "charge_correction_in_that_eV": 0.8, "film's_bonds_changed": "none", "neighbours_Å": "S 2.54, S 2.60, S 2.68, S 2.69", "guest's_Bader_charge_e": 1.02, "cell's_moment_μB": 0, "atoms_within_3.6_Å_of_the_guest_xyz": "S -2.31 -0.70 -0.80; S 0.27 2.58 -0.13; S -0.24 -0.55 2.61; S 2.43 -0.64 -0.94; S 0.03 -3.12 -0.63"}, "cell 2": {"from_its_crystal_eV": -0.03, "charge_correction_in_that_eV": 0.48, "film's_bonds_changed": {"broken": {"S–S": 1}, "made": {"Ge–S": 2}}, "neighbours_Å": "S 2.47, S 2.49, S 2.74, S 2.83", "guest's_Bader_charge_e": 0.96, "cell's_moment_μB": 0, "atoms_within_3.6_Å_of_the_guest_xyz": "S 1.69 -0.72 1.65; S -1.14 -2.05 -0.84; S -1.30 2.42 0.06; S 0.74 1.10 -2.50; S -1.75 -0.01 2.68; Ge -1.20 2.21 -2.19; Ge 2.93 -1.75 0.29; Ge 0.37 -2.73 -2.22"}}}}, "doubts": ["Some of these results are doubtful; see the notes after them."], "notes_on_the_results": {"doubts": ["No lower charge than the stablest was tried.", "At charge 0 in cell 1, the guest binds to or undoes a flaw of the cell's own (Ge with 2 bonds), which may hold some of the charge, and may be rarer in a real film.", "At charge 0 in cell 2, the guest binds to or undoes a flaw of the cell's own (Ge with 3 bonds), which may hold some of the charge, and may be rarer in a real film.", "At charge +1 in cell 1, the guest binds to or undoes a flaw of the cell's own (Ge with 2 bonds), which may hold some of the charge, and may be rarer in a real film.", "At charge +1 in cell 2, in r²SCAN, r²SCAN+rVV10, PBEsol and HSE06, a hole lies in the film, or in a new bond between its anions.", "At charge +1 in cell 2, in DD-PBE0, much of the spin lies in the film, away from the guest.", "At charge +1 in cell 2, the guest binds to or undoes a flaw of the cell's own (Ge with 3 bonds), which may hold some of the charge, and may be rarer in a real film.", "At charge +2 in cell 1, the guest binds to or undoes a flaw of the cell's own (Ge with 2 bonds), which may hold some of the charge, and may be rarer in a real film.", "At charge +2 in cell 2, the guest binds to or undoes a flaw of the cell's own (Ge with 3 bonds), which may hold some of the charge, and may be rarer in a real film."]}, "run_times": ["the guest's starting places, by geometry alone, 2 runs: 7 to 9 s each on 4 vCPUs (AMD EPYC 9755).", "relaxations with a learned potential, and not DFT, 12 runs (103 atoms): 3 to 24 s each on one shared H100.", "relaxations at each charge, in r²SCAN at the searches' cutoff, in our DFT code, 2 runs (103 atoms): 56 to 73 s each on one H100.", "single points in r²SCAN, then r²SCAN+rVV10, then PBEsol, with the search for lower states, in our DFT code, 8 runs (102 to 103 atoms): 80 to 584 s each on 8 vCPUs (AMD EPYC, AMD EPYC 9755).", "single points in HSE06, then DD-PBE0, with the search for lower states, in our DFT code, 2 runs (102 atoms): 15 to 22 s each on one H200.", "single points in HSE06, then DD-PBE0, with the search for lower states, in our DFT code, 6 runs (103 atoms): 19 to 47 s each on one H100.", "relaxations of the film with the guest taken out, in r²SCAN at the searches' cutoff, in our DFT code, 2 runs (102 atoms): 392 to 422 s each on 4 vCPUs (AMD EPYC 9755).", "single points in r²SCAN, with the search for lower states, in our DFT code, 2 runs (102 atoms): 231 to 380 s each on 8 vCPUs (AMD EPYC 9755).", "the free atom in r²SCAN, in our DFT code (1 atoms): 21 s on 8 vCPUs (AMD EPYC).", "the free atom in r²SCAN+rVV10, in our DFT code (1 atoms): 33 s on 8 vCPUs (AMD EPYC).", "the free atom in PBEsol, in our DFT code (1 atoms): 8 s on 8 vCPUs (AMD EPYC).", "the free atom in HSE06, in our DFT code (1 atoms): 29 s on 8 vCPUs (AMD EPYC).", "the free atom in DD-PBE0, in our DFT code (1 atoms): 43 s on 8 vCPUs (AMD EPYC 9755).", "the guest's own crystal, relaxed in r²SCAN, in our DFT code (2 atoms): 21 s on 8 vCPUs (AMD EPYC).", "the guest's own crystal, relaxed in r²SCAN+rVV10, in our DFT code (2 atoms): 26 s on 8 vCPUs (AMD EPYC).", "the guest's own crystal, relaxed in PBEsol, in our DFT code (2 atoms): 16 s on 8 vCPUs (AMD EPYC)."]}